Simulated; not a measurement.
{"material": "amorphous Ni₅₉Al₂₂Nb₁₂W₇", "family": "amorphous metals", "design": {"base": "Ni", "second": "Nb", "second_percent": 12, "third": "Al", "third_percent": 22, "fourth": "W", "fourth_percent": 7}, "nominal_atomic_percent": {"Al": 22.0, "Nb": 12.0, "Ni": 59.0, "W": 7.0}, "method": "One cell of this glass, which learned potentials quenched from the melt and DFT then relaxed. One cell's values scatter about the glass's. So fast a quench leaves more disorder than a real glass has, and the composition may really crystallise or unmix. VASP then calculated the cells in r²SCAN at one k-point, without spin. A cell counts as relaxed if no force is over 0.15 eV/Å. A learned potential proposes how the ions follow a strain, and directions in which it slides are pinned. That can leave one cell's modulus a fifth too high. The moduli are Voigt's averages, an upper bound. Neighbours are counted within the mean of their solid-angle shells, and their means are over the atoms. The mean bond length is over all those pairs. The check against measurements used each kind of bond's median instead, and not this mean. The formation energy is from the elements' crystals and molecules, whose runs had their own cutoff and k-meshes, with no correction.", "check_against_measurements": {"summary": "Against measurements on amorphous metals, this method's mean error, and its root-mean-square error in a change, were: density 3% high and 9% (31 cases); Young's modulus 9% low and 17% (58 cases, and 2 with no value). Over amorphous materials of all sorts, they were 1% high and 2% for 50 bond lengths, and 1% high and 13% for 53 coordination numbers. No formation energy or thermal conductivity was compared. Magnetisations were compared almost only for alloys rich in Fe, Co and Ni. The spins start parallel, so a dilute alloy can keep a moment here and really be no ferromagnet, as Co₄₅Y₅₅ did, with 0.12 T.", "properties": {"density": {"bar": "missed, with an error in a change of 9%, against a bar of 5.5% and 80% for predicting no change", "least_change_taken_as_resolved": "10%"}, "Young's modulus": {"bar": "missed, with an error in a change of 17% (20% among films), against a bar of 11% and 81% for predicting no change", "least_change_taken_as_resolved": "22%"}}}, "atoms_in_the_cell": {"Al": 22, "Nb": 12, "Ni": 59, "W": 7}, "density_g_per_cm3": 8.529, "youngs_modulus_gpa": null, "mean_coordination": 12.24, "mean_bond_length_angstrom": 2.642, "formation_energy_ev_per_atom": -0.228, "bulk_modulus_gpa": null, "shear_modulus_gpa": null, "failures": [], "structure_from_the_learned_potential": {"cubic_cell_side_angstrom": 10.798, "positions_angstrom": {"Al": [[9.275, 8.503, 9.189], [1.957, 3.675, 8.47], [9.243, 7.497, 5.047], [6.125, 3.75, 3.003], [5.726, 0.368, 7.233], [4.163, 5.617, 3.267], [2.949, 1.211, 7.326], [7.27, 5.876, 0.595], [5.307, 5.02, 5.667], [8.036, 9.897, 5.636], [8.945, 10.73, 1.838], [10.02, 5.383, 8.983], [5.507, 7.533, 9.978], [0.286, 4.342, 6.268], [3.779, 0.685, 4.701], [6.48, 7.542, 5.473], [6.461, 1.277, 4.438], [3.352, 5.854, 9.777], [9.111, 2.778, 7.741], [3.566, 7.635, 1.61], [8.773, 2.199, 0.058], [10.038, 2.412, 2.554]], "Nb": [[6.336, 3.45, 7.823], [3.963, 10.132, 9.164], [3.942, 7.274, 7.333], [9.112, 4.668, 3.94], [8.299, 5.369, 6.638], [10.453, 0.403, 8.693], [1.334, 2.953, 0.767], [6.062, 3.148, 0.236], [2.208, 10.129, 1.18], [0.879, 1.476, 4.732], [10.675, 8.211, 2.705], [6.079, 7.854, 2.636]], "Ni": [[8.104, 7.892, 7.163], [2.458, 5.372, 1.391], [2.078, 1.403, 9.601], [3.018, 8.131, 10.064], [4.858, 2.409, 6.27], [7.246, 1.485, 9.047], [4.023, 4.629, 7.67], [4.054, 3.331, 4.258], [10.249, 9.109, 7.055], [9.5, 2.784, 5.35], [7.594, 1.494, 6.423], [0.065, 0.869, 0.341], [9.812, 0.61, 6.366], [9.936, 4.347, 0.46], [1.293, 7.439, 0.833], [7.534, 1.901, 2.288], [7.103, 3.508, 5.225], [2.051, 9.801, 3.968], [5.087, 1.462, 2.571], [1.342, 9.851, 9.729], [4.9, 5.478, 1.019], [4.678, 1.822, 8.977], [0.67, 2.116, 7.246], [6.19, 6.284, 7.594], [6.903, 5.769, 3.99], [1.135, 5.195, 10.278], [2.572, 1.297, 2.733], [8.356, 8.949, 3.432], [1.952, 6.885, 3.232], [1.755, 6.018, 7.818], [8.597, 6.685, 2.487], [9.696, 6.864, 0.295], [0.339, 0.128, 2.651], [10.716, 2.907, 9.514], [8.641, 10.621, 10.289], [4.201, 9.896, 2.81], [0.576, 7.503, 9.391], [1.297, 10.524, 6.433], [3.607, 9.726, 6.423], [3.904, 1.099, 0.471], [6.637, 10.346, 2.66], [10.422, 9.239, 0.491], [1.943, 8.627, 7.89], [5.67, 5.126, 9.559], [4.942, 9.417, 0.587], [8.91, 0.788, 4.065], [8.167, 4.125, 1.786], [5.67, 9.765, 4.929], [5.829, 8.841, 7.373], [0.1, 5.617, 2.151], [8.161, 10.347, 7.914], [10.46, 9.739, 4.693], [7.81, 6.639, 9.257], [6.628, 9.577, 9.49], [10.409, 6.736, 7.081], [8.043, 4.105, 9.527], [3.61, 3.6, 10.227], [2.488, 3.157, 5.986], [0.224, 6.047, 4.599]], "W": [[3.915, 7.957, 4.519], [2.658, 5.585, 5.474], [1.586, 4.066, 3.496], [6.412, 0.537, 0.462], [7.765, 8.558, 0.727], [3.731, 3.318, 1.848], [1.394, 8.076, 5.625]]}}, "structure_relaxed_by_dft": {"cubic_cell_side_angstrom": 10.794, "positions_angstrom": {"Al": [[9.333, 8.501, 9.174], [1.959, 3.666, 8.403], [9.222, 7.46, 5.052], [6.164, 3.79, 2.925], [5.691, 0.377, 7.21], [4.223, 5.624, 3.245], [2.917, 1.196, 7.338], [7.267, 5.818, 0.631], [5.324, 5.107, 5.681], [8.004, 9.901, 5.61], [8.929, 10.699, 1.852], [9.986, 5.442, 8.97], [5.468, 7.522, 10.12], [0.304, 4.341, 6.24], [3.717, 0.744, 4.729], [6.487, 7.565, 5.464], [6.399, 1.304, 4.457], [3.329, 5.869, 9.713], [9.074, 2.751, 7.814], [3.597, 7.624, 1.616], [8.742, 2.212, 0.011], [9.989, 2.369, 2.492]], "Nb": [[6.345, 3.459, 7.83], [4.014, 10.129, 9.178], [3.964, 7.294, 7.345], [9.156, 4.599, 3.941], [8.272, 5.305, 6.598], [10.453, 0.405, 8.693], [1.321, 2.956, 0.805], [5.995, 3.128, 0.198], [2.206, 10.073, 1.197], [0.804, 1.503, 4.687], [10.706, 8.17, 2.733], [6.111, 7.837, 2.64]], "Ni": [[8.106, 7.887, 7.17], [2.492, 5.37, 1.333], [2.065, 1.427, 9.598], [3.041, 8.151, 10.094], [4.819, 2.416, 6.297], [7.188, 1.411, 9.048], [4.017, 4.597, 7.645], [4.163, 3.396, 4.275], [10.241, 9.086, 7.016], [9.429, 2.789, 5.431], [7.565, 1.516, 6.439], [0.052, 0.877, 0.364], [9.774, 0.609, 6.349], [9.944, 4.376, 0.423], [1.314, 7.455, 0.849], [7.506, 1.88, 2.283], [7.029, 3.509, 5.194], [2.07, 9.798, 3.991], [5.072, 1.439, 2.558], [1.362, 9.873, 9.717], [4.908, 5.501, 0.99], [4.644, 1.873, 8.954], [0.635, 2.122, 7.211], [6.243, 6.316, 7.612], [6.968, 5.779, 4.021], [1.148, 5.147, 10.214], [2.573, 1.298, 2.708], [8.361, 8.895, 3.421], [1.987, 6.844, 3.202], [1.748, 6.029, 7.748], [8.649, 6.616, 2.49], [9.727, 6.841, 0.284], [0.33, 0.116, 2.633], [10.73, 2.925, 9.505], [8.626, 10.602, 10.298], [4.213, 9.884, 2.871], [0.64, 7.498, 9.418], [1.27, 10.533, 6.4], [3.549, 9.718, 6.408], [3.889, 1.082, 0.469], [6.65, 10.36, 2.736], [10.427, 9.235, 0.495], [1.947, 8.63, 7.902], [5.655, 5.178, 9.535], [4.928, 9.442, 0.662], [8.864, 0.808, 4.058], [8.218, 4.059, 1.771], [5.622, 9.778, 4.957], [5.837, 8.853, 7.367], [0.143, 5.546, 2.133], [8.188, 10.338, 7.912], [10.433, 9.74, 4.669], [7.753, 6.768, 9.349], [6.639, 9.505, 9.487], [10.392, 6.698, 7.029], [8.014, 4.187, 9.536], [3.545, 3.617, 10.225], [2.492, 3.092, 5.917], [0.265, 6.064, 4.562]], "W": [[3.903, 7.891, 4.574], [2.683, 5.555, 5.433], [1.671, 4.06, 3.474], [6.417, 0.509, 0.47], [7.83, 8.514, 0.721], [3.75, 3.317, 1.839], [1.405, 8.079, 5.638]]}}, "notes_on_the_results": {"why_null": "Values of youngs_modulus_gpa, bulk_modulus_gpa and shear_modulus_gpa that aren't known to be sound are left out."}, "run_times": ["melt and quench on the learned potential PET-MAD-S 1.6, 6 runs (100 atoms): 4,103 to 4,353 s each on 4 vCPUs (Intel Xeon).", "r²SCAN relaxation in VASP, 6 runs (100 atoms): 614 to 3,362 s each on 16 vCPUs (AMD EPYC, Intel Xeon).", "r²SCAN elastic constants in VASP, 6 runs (100 atoms): 1,083 to 2,324 s each on 16 vCPUs (AMD EPYC, Intel Xeon)."]}